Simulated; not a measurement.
{"formula": "Zn2SnSiN4", "space_group": "Pmn2_1", "property": "point defect", "of": {"defect": "interstitial H"}, "method": {"name": "r²SCAN supercell at one k-point, searched from several starting structures in PBEsol, corrected for its size, and set against HSE06's band edges", "program": "VASP 6.6.1, with our DFT code for the band edges and the permittivity, and pydefect 0.10.1 for the correction", "known_error": "Hydrogen's levels were 0.07 eV from measured ones on average in eight semiconductors; formation energies were 0.5 eV off for Schottky and Frenkel pairs, nearly all in halides, and a like calculation of neutral oxygen vacancies was 0.8 eV off."}, "notes": ["Charges from +1 to −1 were calculated, in a supercell of 64 atoms whose images lie 10.0 Å apart. There, at one mean-value k-point, away from Γ, VASP relaxed eleven defect structures with PBEsol, and then, with r²SCAN, the best at each charge that the defect held. A relaxation stops, often at its first step in the second functional, once it is predicted to gain under 4 meV more in the first or 8 meV in the second, and that gain is counted. One that runs out of steps may have up to 50 meV left. The size correction (after Kumagai and Oba) uses a static permittivity of 9.6 to 11.1 by axis.", "Only its likeliest places were calculated, so a lower one may have been missed. Only the nearest neighbours are listed, so longer bonds may be left out. HSE06 often makes so wide a gap too narrow, by a few tenths of an eV or, in the widest, by over 2 eV, so levels may lie further from one edge or both than is given, and one just inside the true gap may be missed. The edges' error also passes into the formation energies of charged states, and of those with a shallow or localised carrier.", "The remaining notes are on the crystal's structure and ground state.", "The gap in r²SCAN is typically 20 to 30% too narrow, by our tests."], "structure": {"cell": {"a": 6.348, "b": 5.623, "c": 5.256}, "sites": [["Zn", "4b", 0.2486, 0.1654, 0], ["Sn", "2a", 0, 0.347, 0.5001], ["Si", "2a", 0, 0.6733, 0.0013], ["N", "2a", 0, 0.3771, 0.8934], ["N", "2a", 0, 0.6765, 0.3331], ["N", "4b", 0.2246, 0.8224, 0.8881]], "relaxed_in": "r²SCAN", "starting_structure": "a calculated one from the Alexandria database"}, "values": {"host_band_gap_eV": 2.55, "stable_charges": [1, 0], "transition_levels": [{"charges": "+1/0", "above_valence_band_eV": 2.52, "below_conduction_band_eV": 0.03, "kind": "shallow donor"}], "formation_energy_with_fermi_level_at_valence_band_top_eV": {"+1": -0.41, "0": 2.12, "-1": 5.28}, "formation_energy_with_fermi_level_in_mid_gap_eV": 0.87, "growth_for_these_energies": {"favours_the_defect": "most", "chemical_potentials_from_elements_at_0_K_eV": {"H": -0.71}, "in_equilibrium_with": ["H₂ gas at 1000 K and 1 bar"]}}, "ground_state": {"method": "r²SCAN", "program": "our DFT code", "energy_above_hull_meV_per_atom": 21, "magnetic_order": "none"}, "notes_on_the_results": {"notes": ["Aligned by the mean electrostatic potential, HSE06's valence-band top lies 0.69 eV below r²SCAN's, and its conduction-band bottom 0.24 eV above r²SCAN's, whose gap is 1.63 eV with the supercell's settings. These values leave out spin–orbit coupling, which hardly changes the ground state's gap. Unless it is said below, a deep level stays put while those edges move, so its depth changes by that edge's shift.", "The level (+1/0) is shallow: no deeper state of its electron was found by a search that began in PBEsol, and a hydrogen-like model with a calculated band mass of 0.23 free-electron masses binds it by roughly 0.029 eV. No negative state was found to be stable in the gap (though the crossing (+1/−1) lies only 0.29 eV inside the conduction band).", "At a charge of +1, it has 1 N at 1.05 Å.", "At a charge of −1 it or the atoms near it can rearrange, but the best such structure that was found misses being stable by 0.61 eV where it comes nearest: it has 2 Zn at 1.86 Å, 1 Sn at 1.98 Å and 2 N at 2.26 Å.", "H₂ is taken as no richer than at 1000 K and 1 bar, and all else is at 0 K. With the Fermi level less than 0.41 eV above the valence-band top its energy is below zero, so it would form until it had pushed the Fermi level back."]}, "run_times": {"this_property": ["Our DFT code, r²SCAN single point (16 atoms, 48 k-points): 18 s on 4 vCPUs (Intel Xeon Platinum 8124M).", "Our DFT code, HSE06 single point (16 atoms, 54 k-points): 41 s on 16 vCPUs (AMD EPYC).", "Our DFT code, r²SCAN single point with band energies (16 atoms, 108 k-points, bands at 4 k-points): 18 s on 4 vCPUs (AMD EPYC).", "Our DFT code, r²SCAN DFPT Γ-point phonons, permittivity and Born charges with their ground state (16 atoms, 96 k-points, further k-points of its own for the field's response): 69 s on 16 vCPUs (AMD EPYC).", "pydefect, finite-size charge corrections, 14 runs: 2 to 3 s each on 4 vCPUs (AMD EPYC), summing to 29 s.", "Its runs, timed or not, include those on the perfect crystal, and any on an element, but not those behind its hull of competing phases."]}}